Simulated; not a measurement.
{"formula": "Tb2Te4O11", "space_group": "C2/c", "property": "large polarons", "method": {"name": "r²SCAN, by Fröhlich's model and Feynman's solution of it, from the band masses, the Born charges and the vibrations at Γ", "program": "our DFT code", "known_error": "In our tests on six simple semiconductors and halides, the electrons' coupling lay within 20% of the value that follows from measurements in five (listed by Devreese, arXiv:cond-mat/0004497) and was half of it in CuCl (whose measured phonon we took from memory), and holes, edges of d or f bands and compounds of Pb, Bi or Po weren't tested; none of those tests used our PAW files with 4f in the core."}, "notes": ["Spin–orbit coupling is left out. Where an edge is made of the levels of Te, other than s levels, it can change that carrier's mass severalfold, and the other values change with the mass.", "With 4f held in the core, the band edges are those of the other electrons, and the real crystal may have a 4f level between them.", "Masses are in electron masses, at the polar phonons' energy from each band edge, and α is the Fröhlich coupling. The model leaves out short-range forces, which can trap a carrier whatever its α.", "Here k is in the reciprocal vectors of the cell that is given.", "The remaining notes are on the crystal's structure and ground state.", "Tb is calculated as trivalent, with its 4f electrons held in the core, so their moment and levels are left out. Its PAW file is pslibrary's, regenerated with an added f projector that was set by agreement with VASP.", "Tb's filled 4f level can really lie above the anions' bands, and narrow the gap greatly.", "The gap in r²SCAN is usually too narrow, unless a real 4f level lies inside it.", "The ground state's values with spin–orbit coupling are our DFT code's without it, plus the changes that VASP finds in r²SCAN, since our DFT code can't add it with our PAW files that hold 4f electrons in the core."], "caution": "Some of these results are doubtful; see the notes after them.", "structure": {"cell": {"a": 12.424, "b": 5.141, "c": 16.164, "beta": 105.66}, "sites": [["Tb", "8f", 0.1183, 0.2478, 0.0365], ["Te", "8f", 0.1208, 0.2213, 0.6987], ["Te", "8f", 0.1291, 0.2192, 0.3743], ["O", "4e", 0, 0.6516, 0.25], ["O", "8f", 0.0239, 0.0836, 0.5961], ["O", "8f", 0.0707, 0.3884, 0.4551], ["O", "8f", 0.1466, 0.4447, 0.1676], ["O", "8f", 0.2079, 0.0444, 0.9461], ["O", "8f", 0.2468, 0.0642, 0.6261]], "relaxed_in": "r²SCAN", "starting_structure": "a measured one from the Crystallography Open Database"}, "values": {"electron_frohlich_coupling": 3.74, "electron_polaron_binding_meV": 199, "electron_polaron_mass_m_e": 5.4, "hole_frohlich_coupling": 4.26, "hole_polaron_binding_meV": 230, "hole_polaron_mass_m_e": 6.6, "mean_longitudinal_polar_phonon_meV": 50}, "ground_state": {"method": "r²SCAN", "program": "our DFT code", "energy_above_hull_meV_per_atom": 0, "magnetic_order_without_4f_moments": "none"}, "notes_on_the_results": {"notes": ["ε∞ is 4.39 and ε₀ is 21.8, and 1/ε∞ − 1/ε₀, as a mean over directions, is 0.172. The longitudinal polar modes that screen most lie between 22 and 99 meV. One mean stands for them only roughly.", "Electrons, at a point near k = (1, 0.4, 0): the conductivity mass is 2.1, and α uses ⟨√m⟩² = 1.6. Summed over the polar modes, α is 3.74, and with a mean phonon of 50 meV the length √(ħ/2mω) is 6.9 Å. The polaron is bound by 199 meV, and its mass is 5.4. At 0.29 Å⁻¹ from this edge the band is still within 0.03 eV of it, where even the heaviest fitted mass would put it 0.13 eV away. So the band is flatter along that way than the model takes it to be, or has another valley there, and these carriers' values are rough.", "Holes, at Γ: the conductivity mass is 1.9, and α uses ⟨√m⟩² = 2.1. Summed over the polar modes, α is 4.26, and with a mean phonon of 51 meV the length √(ħ/2mω) is 6.0 Å. The polaron is bound by 230 meV, and its mass is 6.6. With the band's anisotropy, the coupling adds to the polaron's mass, to first order, as α = 5.17 would in a round band. By direction and band, the masses run from about 0.85 to 4.1 or more, so one mass stands for them only roughly. The band is no ellipsoid, and by a rough estimate its warping could change the polaron's mass by a tenth to a fifth. Another valley at a point near k = (1, 0.21, 0), 0.09 eV further from the gap, is left out.", "Each band within 0.12 eV of an edge is calculated out to 0.4 Å⁻¹ from it, and interpolated smoothly between the calculated directions. The conductivity mass is from the carriers' mean squared speed in those bands, by Boltzmann's weights. Their kT is set to two fifths of the phonons' energy, so that a parabolic band's current would be carried at that energy.", "For the coupling and the range of masses, a band is taken as a parabola in each direction, which understates α and the polaron's mass where it flattens further out. Where it doesn't reach the phonons' energy, the parabola is fitted where it comes nearest to that, and is rough. In the coupling, a split-off band counts by its Boltzmann factor at 300 K, or is left out if it's over 0.04 eV away and flat in some direction. A polaron's mass is the conductivity mass times the factor that Feynman's whole solution gives for the ellipsoid that best fits its band."]}, "run_times": {"this_property": ["Our DFT code, r²SCAN DFPT Γ-point phonons, permittivity and Born charges with their ground state (34 atoms, 25 k-points, 192-point k-mesh for the field's response in a reduced basis): 1.8 h on 16 vCPUs (Intel Xeon).", "Our DFT code, r²SCAN single point with band energies, 5 runs (34 atoms, 25 k-points): from 16 s (bands at 15 k-points) to 97 s (bands at 196 k-points) on 16 vCPUs (Intel Xeon), summing to 3.8 min.", "Our DFT code, r²SCAN single point with band energies (34 atoms, 25 k-points, bands at 169 k-points): 65 s on 16 vCPUs (Intel Xeon).", "Together these used 31 vCPU-hours."]}}